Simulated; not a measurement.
{"formula": "CaCuZn2", "space_group": "R3m", "property": "Bader charges", "method": {"name": "r²SCAN, with Bader's analysis of the density", "program": "our DFT code", "known_error": "In our tests on over 100 crystals, our DFT code's and VASP's mean charges of an element differed by 0.01 e in the median, and by about 0.3 e at most, in perchlorates, where our DFT code's match a calculation with all the electrons."}, "notes": ["Sites are numbered by element in the order of the structure's list, and are given only where an element's atoms differ by 0.05 e or more.", "A Bader charge is not an oxidation state: in a salt it's usually smaller, and in an alloy it also counts how the atoms share the space.", "Our own script averages the atoms' charges, and gives any maximum of the density on a bond between two like atoms of a non-metal or metalloid to those atoms.", "Electrons between the atoms, as in an electride, count as an atom's unless the density has a maximum there."], "structure": {"cell": {"a": 4.243, "c": 15.136}, "sites": [["Ca", "3a", 0, 0, 0], ["Cu", "3a", 0, 0, 0.1919], ["Zn", "3a", 0, 0, 0.5136], ["Zn", "3a", 0, 0, 0.8056]], "relaxed_in": "r²SCAN", "starting_structure": "a calculated one from the Alexandria database"}, "values": {"mean_charges_e": {"Ca": 1.4, "Cu": -0.65, "Zn": -0.38}, "charges_of_unlike_sites_e": {"Zn1": -0.29, "Zn2": -0.46}, "mean_basin_volumes_Å3": {"Ca": 15.8, "Cu": 20.5, "Zn": 21.2}}, "ground_state": {"method": "r²SCAN", "program": "our DFT code", "energy_above_hull_meV_per_atom": 40, "magnetic_order": "none"}, "notes_on_the_results": {"notes": ["The remaining notes are on the crystal's structure and ground state.", "Another structure of this formula, one from Alexandria in space group Cmcm, lies 16 meV per atom below the crystal."]}, "run_times": {"this_property": ["Our DFT code, r²SCAN single point with Bader charges (4 atoms, 3,125 k-points): 46 s on 4 vCPUs (Intel Xeon)."]}}